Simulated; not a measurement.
{"formula": "K2Al(SO4)F3", "space_group": "Pbcn", "property": "phonon spectrum", "method": {"name": "harmonic phonons by finite displacements in r²SCAN", "program": "The DFT code for the forces and phonopy 4.13 for the interpolation, with our own scripts for the force constants and sums", "known_error": "In our tests of r²SCAN on insulators without moments, the highest optical frequency at Γ, without any longitudinal shift, was typically 1.3% from the measured one (91 crystals) and the entropy at 298 K 1.2% (62), with nine in ten within about 6 and 4%, but one soft polar mode was 30% too low."}, "notes": ["The force constants are from frozen waves at 8 distinct wavevectors, on a superlattice that is at least 13 Å across.", "The LO–TO splitting is from Born charges and ε∞ found by perturbation theory with r²SCAN.", "The optical frequencies at Γ are without the shift of the longitudinal modes.", "The sums over the modes are given whether or not the crystal survives to each temperature, and leave out anharmonicity and thermal expansion.", "An instability between the calculated wavevectors could be missed, as could a weak one to a uniform strain.", "The Debye temperature is that of a Debye spectrum with the same mean frequency, and can lie far from the usual one, which rests on the sound waves.", "The dispersion's lines are in the reciprocal axes of the conventional cell, and run from Γ up to the wave that doubles the primitive cell. A point with * is interpolated, which is least sure for the lowest branches, and can make a real mode imaginary. At ζ = 0 the longitudinal modes have their shift for that direction. Only the lowest and the highest modes are listed, and … stands for the rest.", "Wavevectors q are in the reciprocal axes of the conventional cell.", "The remaining notes are on the crystal's structure and ground state.", "The gap in r²SCAN is typically 20 to 30% too narrow, by our tests."], "values": {"has_imaginary_modes": false, "highest_frequency_cm-1": 1279, "optical_frequencies_at_gamma_cm-1": [54, 57, 59, 65, 68, 69, 75, 76, 83, 88, 89, 95, 98, 104, 104, 106, 108, 108, 111, 111, 124, 125, 125, 127, 128, 129, 132, 135, 141, 144, 146, 148, 148, 150, 155, 160, 163, 166, 166, 170, 174, 178, 182, 195, 202, 203, 204, 218, 220, 224, 225, 229, 231, 241, 244, 254, 258, 260, 263, 285, 287, 289, 289, 292, 296, 308, 309, 311, 313, 314, 314, 350, 352, 358, 359, 382, 383, 429, 430, 439, 440, 447, 448, 454, 456, 472, 482, 532, 536, 536, 537, 537, 537, 537, 541, 562, 572, 605, 607, 607, 608, 615, 616, 618, 618, 674, 675, 677, 678, 681, 684, 698, 724, 991, 991, 997, 1000, 1034, 1038, 1047, 1049, 1147, 1147, 1161, 1176, 1238, 1239, 1241, 1273], "highest_longitudinal_frequency_at_gamma_cm-1": 1279, "frequencies_at_zone_boundary_cm-1": {"q = (1/2, 0, 0)": [38, 38, 38, 38, 61, 61, 63, 63, 76, 76, 77, 77, 87, 87, 94, 94, 103, 103, 105, 105, 109, 109, 113, 113, 126, 126, 129, 129, 132, 132, 137, 137, 143, 143, 147, 147, 160, 160, 167, 167, 170, 170, 177, 177, 186, 186, 198, 198, 205, 205, 222, 222, 223, 223, 230, 230, 243, 243, 256, 256, 262, 262, 286, 286, 289, 289, 294, 294, 308, 308, 312, 312, 314, 314, 351, 351, 359, 359, 383, 383, 430, 430, 440, 440, 448, 448, 455, 455, 477, 477, 534, 534, 537, 537, 537, 537, 539, 539, 567, 567, 607, 607, 607, 607, 615, 615, 618, 618, 672, 672, 680, 680, 687, 687, 730, 730, 991, 991, 998, 998, 1040, 1040, 1048, 1048, 1147, 1147, 1168, 1168, 1238, 1238, 1276, 1276], "q = (0, 1/2, 0)": [41, 41, 49, 49, 64, 64, 67, 67, 69, 69, 79, 79, 90, 90, 102, 102, 105, 105, 107, 107, 110, 110, 113, 113, 118, 118, 127, 127, 133, 133, 135, 135, 144, 144, 155, 155, 160, 160, 161, 161, 161, 161, 166, 166, 177, 177, 199, 199, 203, 203, 221, 221, 225, 225, 229, 229, 240, 240, 256, 256, 266, 266, 287, 287, 291, 291, 294, 294, 309, 309, 313, 313, 313, 313, 351, 351, 358, 358, 383, 383, 430, 430, 444, 444, 458, 458, 469, 469, 480, 480, 530, 530, 537, 537, 537, 537, 540, 540, 581, 581, 604, 604, 608, 608, 616, 616, 626, 626, 672, 672, 680, 680, 687, 687, 709, 709, 996, 996, 1002, 1002, 1038, 1038, 1046, 1046, 1155, 1155, 1186, 1186, 1237, 1237, 1255, 1255], "q = (1/2, 1/2, 0)": [44, 44, 52, 52, 54, 54, 65, 65, 67, 67, 87, 87, 96, 96, 101, 101, 102, 102, 103, 103, 112, 112, 113, 113, 116, 116, 129, 129, 132, 132, 138, 138, 149, 149, 151, 151, 155, 155, 161, 161, 166, 166, 167, 167, 176, 176, 199, 199, 203, 203, 221, 221, 224, 224, 229, 229, 240, 240, 258, 258, 263, 263, 287, 287, 290, 290, 295, 295, 308, 308, 312, 312, 314, 314, 352, 352, 359, 359, 383, 383, 430, 430, 444, 444, 458, 458, 470, 470, 476, 476, 530, 530, 537, 537, 537, 537, 540, 540, 572, 572, 604, 604, 609, 609, 615, 615, 623, 623, 676, 676, 677, 677, 688, 688, 719, 719, 997, 997, 999, 999, 1040, 1040, 1046, 1046, 1162, 1162, 1170, 1170, 1240, 1240, 1261, 1261], "q = (0, 0, 1/2)": [46, 46, 57, 57, 67, 67, 73, 73, 82, 82, 85, 85, 85, 85, 87, 87, 101, 101, 110, 110, 116, 116, 119, 119, 126, 126, 128, 128, 135, 135, 143, 143, 144, 144, 154, 154, 161, 161, 168, 168, 170, 170, 174, 174, 179, 179, 182, 182, 193, 193, 207, 207, 221, 221, 222, 222, 260, 260, 261, 261, 269, 269, 272, 272, 283, 283, 285, 285, 313, 313, 314, 314, 355, 355, 357, 357, 407, 407, 408, 408, 423, 423, 427, 427, 461, 461, 462, 462, 472, 472, 476, 476, 524, 524, 531, 531, 571, 571, 574, 574, 608, 608, 611, 611, 615, 615, 616, 616, 677, 677, 681, 681, 688, 688, 700, 700, 994, 994, 995, 995, 1052, 1052, 1070, 1070, 1153, 1153, 1158, 1158, 1240, 1240, 1255, 1255], "q = (1/2, 0, 1/2)": [57, 57, 57, 57, 68, 68, 68, 68, 78, 78, 78, 78, 93, 93, 93, 93, 99, 99, 99, 99, 118, 118, 118, 118, 130, 130, 130, 130, 140, 140, 140, 140, 147, 147, 147, 147, 164, 164, 164, 164, 173, 173, 173, 173, 182, 182, 182, 182, 199, 199, 199, 199, 221, 221, 221, 221, 261, 261, 261, 261, 270, 270, 270, 270, 284, 284, 284, 284, 313, 313, 313, 313, 356, 356, 356, 356, 408, 408, 408, 408, 425, 425, 425, 425, 462, 462, 462, 462, 472, 472, 472, 472, 526, 526, 526, 526, 572, 572, 572, 572, 609, 609, 609, 609, 616, 616, 616, 616, 681, 681, 681, 681, 696, 696, 696, 696, 995, 995, 995, 995, 1059, 1059, 1059, 1059, 1155, 1155, 1155, 1155, 1249, 1249, 1249, 1249], "q = (0, 1/2, 1/2)": [61, 61, 61, 61, 72, 72, 72, 72, 77, 77, 77, 77, 93, 93, 93, 93, 102, 102, 102, 102, 118, 118, 118, 118, 123, 123, 123, 123, 133, 133, 133, 133, 150, 150, 150, 150, 163, 163, 163, 163, 175, 175, 175, 175, 184, 184, 184, 184, 198, 198, 198, 198, 224, 224, 224, 224, 260, 260, 260, 260, 271, 271, 271, 271, 285, 285, 285, 285, 315, 315, 315, 315, 355, 355, 355, 355, 403, 403, 403, 403, 426, 426, 426, 426, 460, 460, 460, 460, 474, 474, 474, 474, 526, 526, 526, 526, 570, 570, 570, 570, 607, 607, 607, 607, 618, 618, 618, 618, 681, 681, 681, 681, 696, 696, 696, 696, 994, 994, 994, 994, 1054, 1054, 1054, 1054, 1162, 1162, 1162, 1162, 1246, 1246, 1246, 1246], "q = (1/2, 1/2, 1/2)": [61, 61, 61, 61, 73, 73, 73, 73, 79, 79, 79, 79, 85, 85, 85, 85, 102, 102, 102, 102, 121, 121, 121, 121, 126, 126, 126, 126, 135, 135, 135, 135, 148, 148, 148, 148, 163, 163, 163, 163, 174, 174, 174, 174, 184, 184, 184, 184, 199, 199, 199, 199, 224, 224, 224, 224, 260, 260, 260, 260, 271, 271, 271, 271, 285, 285, 285, 285, 314, 314, 314, 314, 355, 355, 355, 355, 404, 404, 404, 404, 426, 426, 426, 426, 460, 460, 460, 460, 472, 472, 472, 472, 525, 525, 525, 525, 570, 570, 570, 570, 607, 607, 607, 607, 618, 618, 618, 618, 681, 681, 681, 681, 697, 697, 697, 697, 994, 994, 994, 994, 1054, 1054, 1054, 1054, 1161, 1161, 1161, 1161, 1247, 1247, 1247, 1247]}, "dispersion_cm-1": {"(ζ, 0, 0)": {"ζ = 0": [0, 0, 0, 54, 58, 59, 65, 68, 69, 75, 76, 83, 89, 93, 95, 98, 104, "…", 1176, 1238, 1239, 1273, 1278], "ζ = 1/4*": [20, 20, 35, 52, 53, 57, 65, 67, 69, 76, 77, 85, 90, 91, 94, "…", 1173, 1238, 1239, 1274, 1278], "ζ = 1/2": [38, 38, 38, 38, 61, 61, 63, 63, 76, 76, 77, 77, 87, 87, 94, 94, 103, 103, 105, 105, 109, 109, 113, 113, 126, 126, 129, 129, 132, 132, "…", 1048, 1048, 1147, 1147, 1168, 1168, 1239, 1239, 1276, 1276]}, "(0, ζ, 0)": {"ζ = 0": [0, 0, 0, 54, 57, 59, 65, 68, 69, 75, 76, 83, 88, 89, 95, 98, 104, "…", 1194, 1238, 1239, 1241, 1273], "ζ = 1/4*": [24, 26, 45, 48, 62, 63, 65, 68, 68, 71, 75, 78, 86, 96, 97, 100, "…", 1192, 1237, 1239, 1246, 1267], "ζ = 1/2": [41, 41, 49, 49, 64, 64, 67, 67, 69, 69, 79, 79, 90, 90, 102, 102, 105, 105, 107, 107, 110, 110, 113, 113, 118, 118, 127, 127, 133, 133, "…", 1046, 1046, 1155, 1155, 1186, 1186, 1237, 1237, 1255, 1255]}, "(0, 0, ζ)": {"ζ = 0": [0, 0, 0, 54, 57, 59, 68, 69, 75, 76, 79, 83, 88, 89, 95, 98, 104, "…", 1176, 1238, 1239, 1241, 1279], "ζ = 1/4*": [30, 30, 55, 58, 60, 71, 72, 76, 79, 79, 83, 83, 87, 87, 91, 93, "…", 1170, 1239, 1241, 1243, 1270], "ζ = 1/2": [46, 46, 57, 57, 67, 67, 73, 73, 82, 82, 85, 85, 85, 85, 87, 87, 101, 101, 110, 110, 116, 116, 119, 119, 126, 126, 128, 128, 135, 135, "…", 1070, 1070, 1153, 1153, 1158, 1158, 1240, 1240, 1255, 1255]}}, "density_of_states": {"bin_width_cm-1": 100, "percent_of_modes": [12, 25, 14, 8, 9, 7, 11, 1, 0, 3, 3, 3, 3]}, "mean_frequency_cm-1": 402, "mean_frequency_by_element_cm-1": {"K": 122, "Al": 446, "S": 693, "O": 522, "F": 317}, "debye_temperature_of_the_mean_frequency_K": 771, "widest_gap_cm-1": 253, "branch_groups": [{"branches": 68, "range_cm-1": [0, 299], "kinetic_energy_percent": {"K": 35, "F": 28, "O": 27}}, {"branches": 32, "range_cm-1": [308, 588], "kinetic_energy_percent": {"F": 47, "O": 30, "Al": 20}}, {"branches": 8, "range_cm-1": [604, 630], "kinetic_energy_percent": {"O": 76, "S": 18}}, {"branches": 8, "range_cm-1": [672, 738], "kinetic_energy_percent": {"O": 37, "Al": 33, "F": 19, "S": 11}}, {"branches": 4, "range_cm-1": [991, 1005], "kinetic_energy_percent": {"O": 95}}, {"branches": 4, "range_cm-1": [1034, 1086], "kinetic_energy_percent": {"O": 59, "S": 39}}, {"branches": 4, "range_cm-1": [1147, 1194], "kinetic_energy_percent": {"O": 59, "S": 40}}, {"branches": 4, "range_cm-1": [1237, 1279], "kinetic_energy_percent": {"O": 54, "S": 45}}], "zero_point_energy_meV_per_atom": 74.7, "vibrational_free_energy_meV_per_atom": {"50 K": 74, "100 K": 72, "200 K": 61, "298 K": 42, "600 K": -49, "1000 K": -224}, "vibrational_entropy_J_per_K_mol_atoms": {"50 K": 2.1, "100 K": 6.6, "200 K": 14.9, "298 K": 21.5, "600 K": 35.8, "1000 K": 47.7}, "isochoric_heat_capacity_J_per_K_mol_atoms": {"50 K": 4.2, "100 K": 9.1, "200 K": 14.9, "298 K": 18.2, "600 K": 22.4, "1000 K": 23.9}, "isochoric_specific_heat_at_298_K_J_per_g_K": 0.774, "mean_on_site_force_constant_N_per_m": {"K": 39, "Al": 375, "S": 1277, "O": 380, "F": 142}, "rms_displacement_along_one_axis_at_298_K_Å": {"K": 0.142, "Al": 0.091, "S": 0.099, "O": 0.127, "F": 0.117}, "rms_displacement_along_one_axis_at_0_K_Å": {"K": 0.064, "Al": 0.047, "S": 0.045, "O": 0.065, "F": 0.063}, "rms_displacement_by_axis_at_298_K_Å": {"K": {"a": 0.133, "b": 0.142, "c": 0.151}, "Al": {"a": 0.096, "b": 0.096, "c": 0.079}, "S": {"a": 0.114, "b": 0.088, "c": 0.093}, "O": {"a": 0.141, "b": 0.119, "c": 0.12}, "F": {"a": 0.116, "b": 0.123, "c": 0.113}}}, "structure": {"cell": {"a": 10.84, "b": 8.343, "c": 6.842}, "sites": [["K", "8d", 0.1971, 0.3214, 0.1989], ["Al", "4a", 0, 0, 0], ["S", "4c", 0, 0.69, 0.25], ["O", "8d", 0.0538, 0.2033, 0.5938], ["O", "8d", 0.1004, 0.405, 0.8309], ["F", "4c", 0, 0.0852, 0.25], ["F", "8d", 0.1565, 0.0543, 0.9764]], "relaxed_in": "r²SCAN", "starting_structure": "a measured one from the Crystallography Open Database"}, "ground_state": {"method": "r²SCAN", "program": "dft", "energy_above_hull_meV_per_atom": 0, "magnetic_order": "none"}, "notes_on_the_results": {"notes": ["The zone's boundary is listed only where a wave doubles the cell. The softest mode there has 29% of its kinetic energy on K, 27% on O, 21% on F, 13% on S and 11% on Al, and moves the atoms mostly along c."]}, "run_times": {"this_property": ["r²SCAN single point, 161 runs: from 13 s (44 atoms, 32 k-points) to 1.7 min (88 atoms, 16 k-points) on 16 vCPUs, summing to 1.7 h.", "r²SCAN DFPT permittivity and Born charges with their ground state (44 atoms, 24 k-points, further k-points of its own for the field's response): 28 s on 16 vCPUs (AMD EPYC).", "phonopy, phonon spectrum and thermal properties from given force constants (44 atoms): 9 s on 4 vCPUs (AMD EPYC).", "phonopy, phonon density of states from given force constants (44 atoms): 3 s on 4 vCPUs (AMD EPYC).", "phonopy, phonon dispersion from given force constants (44 atoms): 2 s on 4 vCPUs (AMD EPYC).", "Together these used 27 vCPU-hours."]}}